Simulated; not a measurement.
{"formula": "Li3PaV2S6", "space_group": "C2/m", "property": "effective masses", "method": {"name": "r²SCAN without spin–orbit coupling or phonons, as the bare bands' conductivity masses, averaged over each edge's carriers at 300 K", "program": "The DFT code and BoltzTraP2 26.3.1"}, "notes": ["A carrier's mass is the harmonic mean over directions.", "The distance to the next band is the least at one k-point, among the states within 0.1 eV of the edge.", "The moments are held in their order, which a real crystal may have lost at 300 K. Another order, even of nearly the same energy, can halve or double a heavy mass.", "Values are capped at 50 mₑ. A heavier mass is only rough, and the interpolation's noise can make it far too light.", "In reality an actinide's 5f bands are much changed by spin–orbit coupling and by correlation, which are left out, so the figures for any edge that is made of them are only a rough guide.", "Coordinates of k are in the reciprocal axes of the conventional cell.", "The remaining notes are on the crystal's structure and ground state.", "Few compounds of Pa have been made, so a missing competing phase is likelier than usual.", "With spin–orbit coupling a gap in r²SCAN is usually too narrow, so it needn't be nearer the real one than the gap without.", "r²SCAN can choose the wrong magnetic order, or give one to a crystal that really has none."], "caution": "Some of these results are doubtful; see the notes after them.", "values": {"electron_mass_mₑ": "over 50", "electron_masses_by_direction_mₑ": {"at 10° from c": "over 50", "at 10° from the normal to the bc plane": "over 50", "along b": "over 50"}, "electron_density_of_states_mass_mₑ": 34, "effective_density_of_conduction_states_at_300_K_per_cm3": 5e+21, "conduction_bottom_at": "zone-boundary point k = (0, 1, 0.5)", "distance_to_the_next_conduction_band_of_its_spin_eV": 0.08, "hole_mass_mₑ": 12, "hole_masses_by_direction_mₑ": {"along [101]": 7.7, "along b": 15, "at 4° from [10−1]": 17}, "hole_density_of_states_mass_mₑ": 19, "effective_density_of_valence_states_at_300_K_per_cm3": 2e+21, "valence_top_at": "near k = (0.27, 0, 0.19)", "distance_to_the_next_valence_band_of_its_spin_eV": 0.0}, "structure": {"cell": {"a": 6.267, "b": 10.852, "c": 6.542, "beta": 108.53}, "sites": [["Li", "2a", 0, 0, 0], ["Li", "4g", 0, 0.3322, 0], ["Pa", "2d", 0, 0.5, 0.5], ["V", "4h", 0, 0.1665, 0.5], ["S", "4i", 0.232, 0, 0.7417], ["S", "8j", 0.2459, 0.1742, 0.2595]], "relaxed_in": "r²SCAN", "starting_structure": "a calculated one from the Alexandria database"}, "ground_state": {"method": "r²SCAN", "program": "dft", "energy_above_hull_meV_per_atom": 0, "magnetic_order": "antiferromagnetic"}, "notes_on_the_results": {"notes": ["Electrons, whose edge lies at the zone-boundary point k = (0, 1, 0.5): 90 mₑ at 10° from c, 410 at 10° from the normal to the bc plane and 510 along b, with a harmonic mean of 190. Their density-of-states mass, with all bands and valleys, is 34.3 mₑ. At the edge's own wavevector, the next band of its spin lies 0.19 eV higher. Among the states within 0.1 eV of the edge, that vertical distance falls to about 0.08 eV.", "HSE06 puts the valence top at zone-boundary point k = (0, 1, 0), so the holes' masses may differ from these.", "The gap of these bands, 1.25 eV, is well under HSE06's, 2.44, but HSE06 can overstate the gaps of such compounds, so either may be the nearer.", "The remaining notes are on the crystal's structure and ground state.", "Without a U, the gap in r²SCAN of a compound with moments on an open d shell can be several times too narrow."], "on_the_method": {"known_error": "We have no test on magnets or on bands as narrow as its electrons' and holes', whose masses depend strongly on the functional, and whose real carriers often hop as small polarons."}}, "run_times": {"this_property": ["r²SCAN single point with band energies, 6 runs (12 atoms, 192 k-points, spin-polarised): from 21 s (bands at 1 k-point) to 85 s (bands at 320 k-points) on 16 vCPUs (Intel Xeon), summing to 5.2 min.", "BoltzTraP2, band interpolation and Boltzmann transport (12 atoms, 18 bands, 399 irreducible k-points): 11 s on 4 vCPUs (Intel Xeon).", "Together these used 84 vCPU-minutes."]}}